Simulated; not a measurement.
{"material": "amorphous In₇₄Hf₂₆ oxide", "nominal_atomic_percent": {"Hf": 9.89, "In": 28.14, "O": 61.98}, "how_its_cells_were_made": "The learned potential PET-MAD-S 1.6 cooled 6 melts of about 100 atoms (starting temperature 3900 to 4500 K) at 85 to 290 K/ps, with its pressure corrected to DFT's, to 45% of their starting temperature, and then to 300 K in a few ps. VASP, in r²SCAN+rVV10 without spin, then relaxed each glass's atoms and volume at 0 K. Springs kept the hot anions from pairing. So fast a quench leaves more disorder than a real glass has, and the composition may really crystallise or unmix.", "cell": "Number 5 of 5. One cell's values scatter about the glass's.", "atoms_in_the_cell": {"Hf": 10, "In": 28, "O": 62}, "structure": {"method": "A learned potential's quench, last relaxed in r²SCAN+rVV10 by our DFT code.", "cubic_cell_side_angstrom": 10.922, "positions_angstrom": {"Hf": [[9.5, 1.64, 6.44], [1.03, 5.21, 7.66], [10.37, 10.48, 0.53], [5.68, 0.16, 1.19], [4.06, 10.9, 7.35], [1.96, 8.42, 8.65], [4.74, 5.66, 8.09], [2.54, 7.11, 5.31], [8.38, 9.65, 5.6], [6.19, 1.16, 4.36]], "In": [[10.25, 7.36, 10.52], [5.65, 8.18, 5.65], [2.51, 10.88, 0.41], [3.59, 3.59, 5.48], [7.67, 8.14, 2.45], [7.94, 6.73, 8.38], [6.83, 3.6, 6.49], [3.75, 2.91, 1.92], [2.76, 5.71, 10.48], [9.71, 9.81, 8.43], [9.45, 3.92, 9.0], [10.92, 8.14, 2.77], [1.47, 5.05, 2.94], [0.67, 9.99, 5.77], [7.27, 0.77, 9.18], [5.06, 8.65, 9.64], [4.35, 7.91, 2.52], [6.49, 4.99, 3.49], [5.87, 5.69, 0.4], [9.54, 4.11, 4.17], [9.45, 6.78, 5.68], [4.42, 2.58, 9.28], [9.25, 5.0, 1.23], [3.38, 10.67, 3.79], [1.01, 1.88, 8.52], [0.69, 2.88, 0.53], [0.58, 1.63, 3.36], [8.29, 2.02, 1.44]], "O": [[0.39, 9.2, 9.75], [10.69, 5.87, 4.23], [3.21, 9.82, 9.59], [4.18, 6.99, 0.65], [3.78, 9.98, 1.82], [10.76, 3.2, 7.28], [4.7, 1.24, 2.91], [3.58, 7.24, 8.96], [6.07, 9.15, 1.86], [1.01, 9.63, 1.53], [9.05, 8.28, 4.02], [0.67, 3.8, 9.53], [8.21, 2.58, 7.98], [6.03, 7.08, 3.74], [9.4, 8.78, 1.25], [1.43, 7.17, 7.05], [0.82, 0.95, 10.42], [6.6, 10.09, 4.82], [7.72, 1.99, 5.4], [10.89, 0.43, 7.44], [1.13, 8.39, 4.48], [7.98, 5.07, 5.14], [2.95, 1.6, 8.1], [5.51, 1.18, 8.2], [4.45, 0.69, 5.52], [7.62, 7.81, 6.43], [7.13, 0.72, 2.62], [2.83, 6.49, 3.4], [1.06, 6.61, 9.54], [8.22, 10.84, 7.27], [9.48, 3.17, 0.12], [4.09, 1.5, 0.2], [4.75, 3.71, 7.19], [7.52, 6.2, 1.63], [10.07, 8.71, 6.6], [9.76, 0.03, 5.04], [10.46, 2.49, 4.88], [4.78, 4.51, 9.97], [8.93, 5.63, 10.13], [1.94, 1.61, 1.78], [4.35, 6.6, 6.28], [6.75, 1.71, 0.12], [6.08, 6.84, 9.48], [10.04, 0.94, 1.91], [3.87, 8.72, 4.53], [2.29, 4.32, 1.01], [9.07, 0.17, 10.04], [2.82, 4.83, 8.46], [2.05, 5.05, 5.85], [8.13, 3.77, 2.63], [10.87, 3.71, 2.41], [5.25, 4.38, 1.93], [5.2, 9.27, 7.5], [6.73, 5.2, 7.74], [1.68, 0.44, 4.6], [2.35, 9.67, 7.05], [6.12, 10.22, 10.33], [2.6, 3.35, 3.72], [5.6, 3.34, 4.66], [8.75, 8.27, 9.38], [9.84, 5.76, 7.54], [10.87, 6.43, 1.46]]}}, "density": {"method": "The volume that VASP's r²SCAN+rVV10 gave after the learned potential's quench.", "known_error": "It was 4% from the measured density (root mean square) in 45 oxide glasses and dense films.", "g_per_cm3": 7.64}, "thermal_conductivity": {"method": "Calculated by the harmonic theory of Allen and Feldman, in r²SCAN+rVV10 without spin, by our plane-wave PAW DFT code. That relaxed the cell's atoms again at its volume, to 0.003 eV/Å, and found its force constants by perturbation theory, at 500 eV and Γ. They were interpolated to 4×4×4 wavevectors, with the long-ranged forces of the Born charges. A mode's diffusivity sums its couplings to the others by the heat flux, and we gave that sum's delta function a Gaussian's standard deviation of 1 meV, which is four spacings of the lower half of the modes. The modes have Bose–Einstein statistics, and the structure is frozen at every temperature. Anharmonicity, the long free paths of sound waves, any electrons' heat and a film's interfaces are left out.", "known_error": "It usually reads low, and it failed its check on films. For about 55 bulk oxide glasses at room temperature, it gave a median 0.8 of the measured value, and 0.65 to 1.1 for eight in ten. About a quarter of those were measured as diffusivities, which we multiplied by our own heat capacities. For 19 oxide and nitride films the median was 0.8 too, but that range was 0.5 to 1.6, and it predicted the changes between one laboratory's films no better than assuming none. In–Zn and In–Ga–Zn oxides read 0.45 to 0.75, and no oxide of Hf or Zr could be checked. Other temperatures are nearly unchecked, and the cold values can be much lower still, as Si₃N₄'s was at 100 K.", "at_300_k_w_per_m_k": 0.813, "along_x_y_and_z_at_300_k_w_per_m_k": [0.819, 0.78, 0.84], "by_temperature_w_per_m_k": {"100 K": 0.426, "150 K": 0.577, "200 K": 0.685, "250 K": 0.761, "300 K": 0.813, "400 K": 0.876, "500 K": 0.91, "600 K": 0.93}}, "dielectric_response": {"method": "Perturbation theory in r²SCAN+rVV10 by our DFT code, on a shifted 2×2×2 mesh, with the ions' part from the harmonic modes at Γ. One soft mode can dominate that part in a cell.", "known_error": "These weren't themselves checked against measurements. In 356 oxide cells both constants were a median 2% above those of a method in VASP, whose static constant erred by about 25% against measured oxides. That one was 1.6 to 1.8 times too high for five of nine films with much La or Zr, and only 0.4 to 0.6 of the four highest measured constants, those of Nb₂O₅, SrTa₂O₆, LaLuO₃ and a bismuth borate.", "electronic_dielectric_constant": 4.38, "static_dielectric_constant": 16.7, "mean_born_charges_e": {"Hf": 4.89, "In": 3.3, "O": -2.28}}, "notes_on_the_results": {"remarks": ["1 of the 6 melts showed Bragg peaks at first, and ended amorphous only when cooled again, faster.", "One melt gave no relaxation. The relaxation stalled."]}, "run_times": ["r²SCAN+rVV10 relaxation, perturbation theory with a field and Allen–Feldman sums in our DFT code (100 atoms): 724 s on 16 vCPUs (AMD EPYC)."]}